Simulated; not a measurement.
{"material": "rock-salt MgO with 2 Nb for Mg and 6 Li for Mg in 16 formula units, in the lowest arrangement found, stress-free", "wanted": "its permittivity, soft modes and gap, as a capacitor's dielectric", "series": ["rock-salt MgO with n times 1 Nb for Mg and 3 Li for Mg, in the lowest arrangement found, stress-free: the share changes", "rock-salt MgO with 2 M for Mg and 6 Li for Mg in 16 formula units, in the lowest arrangement found, stress-free: M changes"], "method": "Plane-wave PAW DFT in VASP 6.6.1 (a patched build, r10), at 0 K and without spin, in a neutral periodic cell, Mg₈Nb₂Li₆O₁₆. It has a cutoff of 600 eV, mostly the GW potentials, a correction for Pulay stress, and 16 k-points, moved a quarter of a step off Γ. The learned potential PET-MAD relaxed all 581 distinct arrangements of the added and missing atoms. It then searched for distortions from 222 shaken starts, and PBEsol relaxed its lowest 5 minima and went on from the lowest. The arrangements had two searches, of which the second and longer favoured symmetric ones, and replaced the first only if PBEsol put it 3 meV per formula unit lower. As the cell repeats, its added Li and Nb atoms form an endless network of sites under 4 Å apart. Each functional relaxed the atoms and the lattice itself, and went on downhill wherever a vibration at Γ was unstable, alone or with a strain, whose stiffness was taken from the learned potential. So only distortions with this cell's period were tried. Force constants are by central differences: along all 93 directions in PBEsol, and along the soft and polar ones (10 in r²SCAN+rVV10 and 10 in the LDA) in the others, with PBEsol's between the rest. Optical permittivities and Born charges are by perturbation theory, which VASP doesn't have for meta-GGAs. So each permittivity that is labelled r²SCAN+rVV10 has that functional's structure and forces, but PBEsol's optical part and Born charges on that structure. For fields of 1 MV/cm, the atoms are relaxed at fixed strain under the field's forces on their zero-field Born charges, with the symmetry that the field leaves. Gaps are on a finer mesh through Γ. A hybrid's is for the r²SCAN+rVV10 structure, as PBEsol's gap there plus the hybrid's change from it on a coarse mesh. The dielectric-dependent hybrid is PBE0 with its share of exact exchange set to 1 over PBEsol's mean optical permittivity there.", "definitions": "Permittivities are relative and at fixed strain, for one domain with classical ions at 0 K, and have no part from moving walls, hopping defects or carriers. a, b and c are the conventional axes of the ideal rock-salt structure, as this cell deforms them. Where it shears them, values along a, b and c are along the three perpendicular directions that lie nearest to them. A mean is a third of the trace. A numerical range is for every force constant being 0.1 eV/Å² stiffer or softer, and a permittivity is given as over a value where a direction that carries a dipole is too flat to resolve. The permittivity between two fields is the change in electric displacement over the change in field, each applied to the relaxed cell. An axis's soft mode is the lowest transverse vibration that gives at least a tenth of the ions' permittivity along it, or else the one that gives most. Where several give about a tenth, a slight change in the forces can change which that is. A negative frequency is an imaginary one. A polar distortion is one that allows a polarisation which the ions on their ideal sites wouldn't, and may be only a dopant's off-centring. Shifts are from the nearest ideal sites, less the anions' mean shift. Their polarisation has no part from the electrons, and includes that of the atoms that move around a dopant or vacancy, which isn't ferroelectricity. Space groups hold within 0.012 Å, and coordinations are Hoppe's effective ones. A cell's framework is the bonds of the cations on Mg's sites, up to 1.3 times each one's mean length. The cell counts as its phase while it keeps most of the ideal framework's bonds, gains few others, and keeps roughly its shape, so it may be tilted, distorted, or rebuilt around a dopant.", "known_errors": ["Against measurements, where the first method is judged by marks that were set beforehand. In these checks alone, a cell with any polar distortion counts as having a 1/ε of 0, since none of the measured crystals is ferroelectric.", "1/ε of rock-salt oxides at room temperature, in r²SCAN+rVV10, PBEsol and the LDA: 4 values are off by a mean 20%, 32% and 29%, or with signs −18%, −32% and −27% (mark 20%). That passes.", "1/ε between undoped oxides or their axes, in r²SCAN+rVV10, PBEsol and the LDA: 20 changes are off by 23%, 24% and 26% of their mean size (mark 50%); the sign is right in 20, 20 and 20 of 20 (mark 80%). That passes. Scored again afterwards, with each polar cell's own permittivity: 20 changes are off by 24%, 26% and 26% of their mean size; the sign is right in 20, 19 and 20 of 20.", "1/ε with doping or alloying, in rutile, perovskites and MgO, where Al in rutile has only a sign, in r²SCAN+rVV10, PBEsol and the LDA: 7 changes are off by 132%, 122% and 136% of their mean size (mark 50%); the sign is right in 8, 5 and 7 of 10 (mark 80%). That misses. Scored again afterwards, with each polar cell's own permittivity: 7 changes are off by 62%, 72% and 63% of their mean size; the sign is right in 8, 6 and 7 of 10.", "The permittivity in a field has no check against measurements for such oxides.", "Undoped oxides' soft modes at room temperature, in r²SCAN+rVV10, PBEsol and the LDA: 11 values are off by a mean 17%, 27% and 15%, or with signs −14%, −27% and −9% (mark 15%). That misses.", "Undoped oxides' lattice constants at room temperature, in r²SCAN+rVV10, PBEsol and the LDA: 12 values are off by a mean 0.2%, 0.3% and 1.2%, or with signs −0.2%, −0.3% and −1.2% (mark 0.5%). That passes.", "Undoped oxides' optical permittivity, which for the first method is PBEsol's on its structure, in r²SCAN+rVV10, PBEsol and the LDA: 7 values are off by a mean 15%, 16% and 15%, or with signs 15%, 16% and 15% (mark 10%). That misses.", "Undoped oxides' gaps, mostly optical ones, in HSE06, the dielectric-dependent hybrid, r²SCAN+rVV10, PBEsol and the LDA: 18 values are off by a mean 8%, 6%, 29%, 42% and 40%, or with signs −2.6%, 3.0%, −29%, −42% and −40% (mark 10%); 11 changes are off by 38%, 20%, 38%, 48% and 43% of their mean size (mark 50%); the sign is right in 10, 11, 10, 9 and 10 of 11 (mark 80%). That passes.", "Measured films of about Mg₁₃Be₃O₁₆ have a permittivity of 18 (Lee and others), nearly twice MgO's, which this method misses: r²SCAN+rVV10 gives about 9.6, against MgO's 9.5.", "A finer k-mesh moved a soft mode's force constant by up to 0.1 eV/Å² in rutile, anatase and SrTiO₃, which is about 3% of a permittivity of 100, and 30% of one of 1,000. Equivalent axes can differ by as much. Four cases were repeated whole on finer meshes, which moved their gaps by under 1%.", "In the first 63 repeats in Quantum ESPRESSO, with other potentials, PBEsol's 1/ε differed by a median 3%. Soft crystals differed more: KTaO₃'s permittivity was about 330 here and 2,500 there, and BaO's 109 and 75.", "A doped cell is one arrangement, and not an average over them. So the arrangement, and the cell's shape, can decide the sign of a change, and of a trend with the share.", "The learned potential slightly favours polar forms. Of the first 135 cells that were searched again from another seed, two ended lower, by 1 and 4 meV per formula unit. "], "static_permittivity_along_a_b_c": {"r²SCAN+rVV10": [13.3, 15.2, 15.2], "PBEsol": [14.7, 16.3, 16.3], "LDA": [13.7, 15.0, 15.0]}, "mean_static_permittivity": {"r²SCAN+rVV10": 14.5, "PBEsol": 15.8, "LDA": 14.6}, "principal_static_permittivities": {"r²SCAN+rVV10": [13.3, 14.6, 15.8], "PBEsol": [14.7, 15.6, 17.1], "LDA": [13.7, 14.4, 15.6]}, "optical_permittivity_along_a_b_c": {"PBEsol on the r²SCAN+rVV10 structure": [3.71, 3.66, 3.66], "PBEsol": [3.71, 3.66, 3.66], "LDA": [3.69, 3.64, 3.64]}, "along c (the most polarisable axis in PBEsol)": {"static_permittivity's_numerical_range": {"r²SCAN+rVV10": [14.9, 15.4], "PBEsol": [16.0, 16.7], "LDA": [14.8, 15.3]}, "permittivity_between_fields_of_±1_MV_per_cm": {"r²SCAN+rVV10": 15.3, "PBEsol": 16.3, "LDA": 15.0}, "polarisation_gained_in_each_field_uC_per_cm2": {"r²SCAN+rVV10": [1.26, 1.26], "PBEsol": [1.36, 1.36], "LDA": [1.24, 1.24]}, "energy_stored_in_each_field_J_per_cm3": {"r²SCAN+rVV10": [0.64, 0.64], "PBEsol": [0.68, 0.68], "LDA": [0.62, 0.62]}}, "soft_mode_along_a_b_c_per_cm": {"r²SCAN+rVV10": [185, 204, 204], "PBEsol": [168, 195, 195], "LDA": [178, 203, 203]}, "its_share_of_the_ions'_permittivity": {"r²SCAN+rVV10": [0.17, 0.14, 0.14], "PBEsol": [0.23, 0.15, 0.15], "LDA": [0.19, 0.13, 0.13]}, "the_cell's_lowest_and_highest_optical_vibration_per_cm": {"PBEsol": [137, 763]}, "gap_eV": {"r²SCAN+rVV10": 3.55, "PBEsol": 3.19, "LDA": 3.19, "HSE06": 4.73, "dielectric-dependent hybrid": 5.71}, "dielectric-dependent_hybrid's_share_of_exact_exchange": 0.272, "space_group": {"r²SCAN+rVV10": "Fmmm", "PBEsol": "Fmmm", "LDA": "Fmmm"}, "a_b_c_A": {"r²SCAN+rVV10": [4.128, 4.228, 4.228], "PBEsol": [4.148, 4.243, 4.243], "LDA": [4.099, 4.193, 4.193]}, "angles_deg": {"r²SCAN+rVV10": [89.7, 90.0, 90.0], "PBEsol": [89.7, 90.0, 90.0], "LDA": [89.7, 90.0, 90.0]}, "volume_per_formula_unit_A3": {"r²SCAN+rVV10": 18.45, "PBEsol": 18.67, "LDA": 18.02}, "mean_polar_shift_of_Mg_along_a_b_c_A": {"r²SCAN+rVV10": [0.0, 0.0, 0.0], "PBEsol": [0.0, 0.0, 0.0], "LDA": [0.0, 0.0, 0.0]}, "what_explains_them_in_r²SCAN+rVV10": {"by_element": {"Mg": {"mean_bond_A": 2.082, "shortest_bond_A": 2.012, "coordination": 5.9, "largest_shift_A": 0.1, "mean_PBEsol_born_charge_along_a_b_c_e": [1.99, 2.09, 2.09]}, "Li": {"mean_bond_A": 2.1, "shortest_bond_A": 1.997, "coordination": 5.3, "largest_shift_A": 0.21, "mean_PBEsol_born_charge_along_a_b_c_e": [1.17, 1.06, 1.06]}, "Nb": {"mean_bond_A": 1.96, "shortest_bond_A": 1.904, "coordination": 5.1, "largest_shift_A": 0.22, "mean_PBEsol_born_charge_along_a_b_c_e": [5.23, 4.91, 4.91]}, "O": {"largest_shift_A": 0.17, "mean_PBEsol_born_charge_along_a_b_c_e": [-2.08, -2.06, -2.06]}}, "framework's_bonds": {"ideal": 96, "lost": 0, "new": 0}, "valence_edge": {"over_the_mean_potential_at_the_oxygen_cores_eV": 121.97, "elements'_shares": {"O": 0.96}}, "conduction_edge": {"over_the_mean_potential_at_the_oxygen_cores_eV": 125.53, "elements'_shares": {"Nb": 0.71, "O": 0.27}}}, "changes": {"from": "rock-salt MgO, stress-free", "1000 over the mean static permittivity": {"r²SCAN+rVV10": -37.0, "PBEsol": -35.7, "LDA": -37.6, "methods_agree_on_the_sign": "yes"}, "the permittivity between fields of ±1 MV/cm along the most polarisable axis": {"r²SCAN+rVV10": 5.83, "PBEsol": 6.2, "LDA": 5.6, "methods_agree_on_the_sign": "yes"}, "the gap, in eV": {"r²SCAN+rVV10": -2.2, "PBEsol": -1.46, "LDA": -1.85, "HSE06": -1.93, "dielectric-dependent hybrid": -2.4, "methods_agree_on_the_sign": "yes"}}, "r²SCAN+rVV10_structure": {"cell_A": [[4.128, 4.239, 4.239], [4.128, 4.218, -4.218], [-4.128, 4.218, -4.218]], "fractional_positions": {"Mg": "0.2674 0.9916 0.7590; 0.0077 0.2524 0.2476; 0.2326 0.2584 0.9910; 0.0077 0.7399 0.7601; 0.2326 0.5090 0.2416; 0.2674 0.7410 0.5084; 0.4923 0.9976 0.5024; 0.4923 0.5101 0.9899", "Li": "0.0301 0.9850 0.0150; 0.0301 0.4850 0.5150; 0.4699 0.2650 0.7350; 0.7500 0.5174 0.7674; 0.4699 0.7650 0.2350; 0.7500 0.7326 0.9826", "Nb": "0.7500 0.9815 0.2315; 0.7500 0.2685 0.5185", "O": "0.9854 0.0073 0.4927; 0.9983 0.2440 0.7422; 0.0054 0.4973 0.0027; 0.5017 0.0060 0.0078; 0.2500 0.0034 0.2534; 0.5017 0.4922 0.4940; 0.9983 0.7578 0.2560; 0.2500 0.5034 0.7534; 0.2500 0.2466 0.4966; 0.5146 0.2427 0.2573; 0.7500 0.0109 0.7255; 0.4946 0.7527 0.7473; 0.2500 0.7466 0.9966; 0.7500 0.4755 0.2609; 0.7500 0.2391 0.0245; 0.7500 0.7745 0.4891"}}, "run_times": ["a search with the learned potential PET-MAD (32 atoms): 173 s on 16 vCPUs (AMD EPYC).", "a search with the learned potential PET-MAD (32 atoms): 329 s on 32 vCPUs (AMD EPYC).", "PBEsol relaxation in VASP, 6 runs (32 atoms): 72 to 156 s each on 32 vCPUs (AMD EPYC, Intel Xeon).", "PBEsol forces on displaced atoms in VASP, 3 runs (32 atoms): 361 to 582 s each on 32 vCPUs (AMD EPYC, Intel Xeon).", "r²SCAN+rVV10 relaxation in VASP (32 atoms): 415 s on 32 vCPUs (Intel Xeon).", "PBEsol permittivity and Born charges by perturbation theory in VASP, 2 runs (32 atoms): 515 to 597 s each on 32 vCPUs (AMD EPYC, Intel Xeon).", "r²SCAN+rVV10 forces on displaced atoms in VASP, 3 runs (32 atoms): 488 to 550 s each on 32 vCPUs (AMD EPYC, Intel Xeon).", "r²SCAN+rVV10 relaxation under constant forces in VASP (32 atoms): 662 s on 32 vCPUs (AMD EPYC).", "r²SCAN+rVV10 levels on a fine mesh in VASP (32 atoms): 195 s on 32 vCPUs (Intel Xeon).", "PBEsol relaxation under constant forces in VASP (32 atoms): 195 s on 32 vCPUs (AMD EPYC).", "PBEsol levels on a fine mesh in VASP, 2 runs (32 atoms): 88 to 115 s each on 32 vCPUs (Intel Xeon).", "LDA relaxation in VASP (32 atoms): 214 s on 32 vCPUs (AMD EPYC).", "LDA forces on displaced atoms in VASP (32 atoms): 400 s on 32 vCPUs (Intel Xeon).", "LDA permittivity and Born charges by perturbation theory in VASP (32 atoms): 515 s on 32 vCPUs (AMD EPYC).", "LDA relaxation under constant forces in VASP (32 atoms): 83 s on 32 vCPUs (AMD EPYC).", "LDA levels on a fine mesh in VASP (32 atoms): 116 s on 32 vCPUs (Intel Xeon).", "HSE06 single point in VASP (32 atoms): 732 s on 32 vCPUs (Intel Xeon).", "dielectric-dependent hybrid single point in VASP (32 atoms): 915 s on 32 vCPUs (AMD EPYC)."]}